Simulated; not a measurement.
{"formula": "NiFeIrO6", "space_group": "P-31c", "property": "Mössbauer parameters", "of": {"nucleus": "193Ir"}, "method": {"name": "r²SCAN", "program": "dft", "known_error": "These runs use the DFT code's usual PAW data, as the ground state did."}, "notes": ["The hyperfine field rests on the calculated magnetic order, leaves out its orbital and dipolar parts, which can be as large, and isn't given as a value. It has hardly been tested at this nucleus, and may be several times off.", "Spin–orbit coupling is left out, which can move the gradients at and beside Ir. In our tests it moved some heavy elements' by next to nothing, and Bi's in Bi₂Se₃ by over half.", "The gradients are those of the magnetic state, whose order, uneven filling of the orbitals or slight distortion can give a site a gradient or an asymmetry that the structure's symmetry forbids.", "The gradient at Ir depends on how its open d shell is filled, which spin–orbit coupling, left out here, can change. In our tests on four salts of Fe with nearly degenerate d orbitals, the splittings were mostly 1.6 to 3 times too large.", "The remaining notes are on the crystal's structure and ground state.", "The magnetic orders were compared without spin–orbit coupling, which is strong on Ir, and can change which is lowest.", "r²SCAN+U can choose the wrong magnetic order, or give one to a crystal that really has none."], "caution": "The crystal's structure or ground state is in some doubt; see the notes after the results.", "values": {"sites": {"Ir": {"isomer_shift_mm_per_s": 0.79, "quadrupole_splitting_mm_per_s": 1.39, "Vzz_1e21_V_per_m2": 9.04, "asymmetry": 0, "Vzz_axis": "along c", "contact_hyperfine_field_T": null}}}, "structure": {"cell": {"a": 5.008, "c": 8.592}, "sites": [["Ni", "2b", 0, 0, 0], ["Fe", "2c", "1/3", "2/3", 0.25], ["Ir", "2d", "2/3", "1/3", 0.25], ["O", "12i", 0.0115, 0.3529, 0.6275]], "relaxed_in": "r²SCAN+U (U = 2.4 eV on Ni and 2.5 eV on Fe)", "starting_structure": "a calculated one from the Alexandria database"}, "ground_state": {"method": "r²SCAN+U", "program": "dft", "energy_above_hull_meV_per_atom": 139, "magnetic_order": "ferrimagnetic"}, "notes_on_the_results": {"notes": ["The parameters are for atoms at rest. Velocities are for the γ ray of 73 keV. They are calculated without the U, on the structure and in the magnetic order that r²SCAN+U gave. The splitting has the sign of eQVzz, for the ground level's tabulated quadrupole moment Q of +751 mb (Stone, IAEA, INDC(NDS)-0833, 2021).", "At Ir the calculation gives a contact hyperfine field of −22.1 T, counted as positive along the crystal's net spin moment.", "By Löwdin's projections in the DFT code, Ir's d orbitals hold 6.63 electrons, and dxy + dx²−y² − (dxz + dyz)/2 − dz² is +0.04, with z along the axis of Vzz. These counts move charge from anions to cations, so they compare only between sites with like neighbours, and to about 0.03 electron. A positive imbalance makes Vzz more positive, but uneven p orbitals, which aren't counted, often outweigh it.", "The isomer shift is against Ir metal, from the density at the nucleus by a straight line that is fitted to the measured shifts of 7 sites. So few sites make the known error itself unsure, and five of them are complex ions, which we calculated in salts of our own choice.", "The remaining notes are on the crystal's structure and ground state.", "The electrons with a U may settle in several states, and this is the lowest that a search found in this cell.", "The crystal comes out as a metal with its U, which suits insulators: a U favours moments, and an order of charges or orbitals that would open a gap can be missed."]}, "run_times": {"this_property": ["r²SCAN single point with electric field gradients (18 atoms, 1,296 k-points, spin-polarised): 3.3 min on 16 vCPUs (Intel Xeon).", "r²SCAN single point with electric field gradients on a coarser k-mesh as a check (18 atoms, 600 k-points, spin-polarised): 2.0 min on 4 vCPUs (Intel Xeon).", "r²SCAN single point (18 atoms, 75 k-points, spin-polarised): 48 s on 4 vCPUs (Intel Xeon).", "r²SCAN single point, 2 runs (18 atoms, 600 k-points, spin-polarised): 24 to 30 s each on 16 vCPUs (AMD EPYC).", "Together these used 78 vCPU-minutes."]}}